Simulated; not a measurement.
{"formula": "K2NiPd3F12", "space_group": "P1", "property": "Bader charges", "method": {"name": "r²SCAN+U (U = 2.4 eV on Ni), with Bader's analysis of the density", "program": "our DFT code", "known_error": "In our tests on over 100 crystals, our DFT code's and VASP's mean charges of an element differed by 0.01 e in the median, and by about 0.3 e at most, in perchlorates, where our DFT code's match a calculation with all the electrons."}, "notes": ["Sites are numbered by element in the order of the structure's list, and are given only where an element's atoms differ by 0.05 e or more.", "A Bader charge is not an oxidation state: in a salt it's usually smaller, and in an alloy it also counts how the atoms share the space.", "Our own script averages the atoms' charges, and gives any maximum of the density on a bond between two like atoms of a non-metal or metalloid to those atoms.", "The remaining notes are on the crystal's structure and ground state.", "r²SCAN+U can choose the wrong magnetic order, or give one to a crystal that really has none."], "caution": "The crystal's structure or ground state is in some doubt; see the notes after the results.", "values": {"mean_charges_e": {"K": 0.93, "Ni": 1.53, "Pd": 1.52, "F": -0.66}, "charges_of_unlike_sites_e": {"Pd1": 1.35, "Pd2": 1.61, "Pd3": 1.61, "F1": -0.74, "F2": -0.63, "F3": -0.68, "F4": -0.66, "F5": -0.61, "F6": -0.63, "F7": -0.66, "F8": -0.64, "F9": -0.66, "F10": -0.74, "F11": -0.64, "F12": -0.67}, "mean_basin_volumes_Å3": {"K": 21.5, "Ni": 8.7, "Pd": 13.2, "F": 14.8}}, "structure": {"cell": {"a": 7.344, "b": 7.419, "c": 7.452, "alpha": 86.43, "beta": 60.62, "gamma": 61.1}, "sites": [["K", "1a", 0, 0, 0], ["K", "1a", 0.4574, 0.3357, 0.6618], ["Ni", "1a", 0.8701, 0.5316, 0.1922], ["Pd", "1a", 0.3701, 0.5319, 0.1923], ["Pd", "1a", 0.3736, 0.0292, 0.1902], ["Pd", "1a", 0.8703, 0.5302, 0.6895], ["F", "1a", 0.1195, 0.6119, 0.0882], ["F", "1a", 0.1281, 0.5994, 0.5296], ["F", "1a", 0.1316, 0.2263, 0.1164], ["F", "1a", 0.1429, 0.2151, 0.506], ["F", "1a", 0.2094, 0.8695, 0.262], ["F", "1a", 0.5337, 0.1928, 0.1108], ["F", "1a", 0.6006, 0.8459, 0.8747], ["F", "1a", 0.6214, 0.4521, 0.8533], ["F", "1a", 0.6262, 0.835, 0.252], ["F", "1a", 0.6437, 0.4277, 0.2734], ["F", "1a", 0.7519, 0.5966, 0.4971], ["F", "1a", 0.9865, 0.4545, 0.8852]], "relaxed_in": "r²SCAN+U (U = 2.4 eV on Ni)", "starting_structure": "a calculated one from the Alexandria database"}, "ground_state": {"method": "r²SCAN+U", "program": "our DFT code", "energy_above_hull_meV_per_atom": 59, "magnetic_order": "ferrimagnetic"}, "notes_on_the_results": {"notes": ["The basins leave out 11% of the cell, where the density is under 0.001 electrons per bohr³.", "The remaining notes are on the crystal's structure and ground state.", "The crystal's structure is within 0.1 Å of space group C2.", "The crystal's relaxation began in space group R-3m with 18 atoms in the primitive cell, and didn't keep that symmetry.", "Against the structure on which the magnetic orders were first compared, the lowest one's relaxation shifts atoms by up to 1.02 Å.", "The crystal has moments on Pd, which has no U, and in our tests on such compounds the gap in r²SCAN+U was typically a third of HSE06's."]}, "run_times": {"this_property": ["Our DFT code, r²SCAN+U single point with Bader charges (36 atoms, 72 k-points, spin-polarised): 6.6 min on 16 vCPUs (Intel Xeon)."]}}